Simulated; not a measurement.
{"formula": "VWPt4", "space_group": "P4/mmm", "property": "altermagnetism and spin splitting", "method": {"name": "r²SCAN", "program": "dft", "known_error": "Its classing of a given order agreed with a second analysis for all 137 antiferromagnets in our tests, so it is as sure as the calculated order and structure."}, "notes": ["In the calculated order, spins are opposed in all of the V–V pairs at 2.75 Å and in none at 3.89 Å. The real crystal's pattern can be another.", "The values leave out spin–orbit coupling."], "caution": "The crystal's structure or ground state is in some doubt; see the notes after the results.", "structure": {"cell": {"a": 2.753, "c": 11.864}, "sites": [["V", "1a", 0, 0, 0], ["W", "1d", 0.5, 0.5, 0.5], ["Pt", "2g", 0, 0, 0.3379], ["Pt", "2h", 0.5, 0.5, 0.1554]], "relaxed_in": "r²SCAN", "starting_structure": "a calculated one from the Alexandria database"}, "values": {"is_altermagnet": false, "largest_spin_moment_within_a_sphere_μB": 1.36}, "ground_state": {"method": "r²SCAN", "program": "dft", "energy_above_hull_meV_per_atom": 33, "magnetic_order": "antiferromagnetic"}, "notes_on_the_results": {"notes": ["It isn't an altermagnet, since a translation takes one spin's atoms to the other's, which makes the two spins' bands the same at every k-point. None of the orders that were searched is one.", "The remaining notes are on the crystal's structure and ground state.", "Only some starts reach its moments, and DFT often gives such a metal moments that the real one lacks, so this one's may not be real."]}}